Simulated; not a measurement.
{"series": "Substitutional Se at the 90° Shockley partial (double period) in diamond-cubic elements", "what_changes": "the host", "about": "These values are gathered from the members' own records, and the series may have further members that aren't given here. A pair of members is compared in the methods that have both. The methods disagree on it if two put it in opposite orders, each by more than any stated margin, and it's otherwise too close to tell if one is within that margin. Signs are counted likewise. A percentage is null where the mean size is within the margin. Agreement between methods doesn't show that they're right.", "quantities": [{"quantity": "the binding energy at the best place found, with the Fermi level at mid-gap unless a note says otherwise, in eV (positive for attraction)", "methods_and_checks": ["Plane-wave PAW DFT, on periodic arrays of dislocations 1 to 4 nm apart. r²SCAN relaxed the structures, and the other methods are single points. This kind of calculation missed its small check against measurements. In Si, r²SCAN binds neutral O 44% and neutral B 90% more strongly than measured, and neutral Au 53% more weakly, though measurements average over sites. A weaker check of sites, mostly against images of nitride alloys, passed with 9 of 10: in eight cases in GaN, AlN and diamond (four from one experiment) r²SCAN puts the solute on the observed side of the core, as its size alone would, and in GaN it picks the dislocation that gathers more Al, but not the one that gathers more Mg. Binding energies in other hosts, and the charge levels, are unchecked."], "members": [{"member": "Si", "note": "Its charge is 0 at the core and +1 in the perfect crystal.", "r²SCAN": 0.85, "HSE06": 0.85, "dielectric-dependent r²SCAN hybrid": 0.87}, {"member": "Ge", "note": "Its charge is 0 at the core and +1 in the perfect crystal. Its record lists doubts.", "r²SCAN": 1.13, "HSE06": 1.16, "dielectric-dependent r²SCAN hybrid": 1.14}], "agreement": {"margin": 0.03, "all methods": {"on_each_member's_sign": {"agree": 2, "disagree": 0}, "on_each_pair's_order": {"agree": 1, "disagree": 0}}, "HSE06 against r²SCAN": {"on_each_member's_sign": {"agree": 2, "disagree": 0}, "on_each_pair's_order": {"agree": 1, "disagree": 0}, "mean_difference": 0.015, "mean_absolute_difference_as_percent_of_the_mean_size": 1.5, "mean_absolute_difference_in_changes_between_members_as_percent_of_their_mean_size": 10.7}, "dielectric-dependent r²SCAN hybrid against r²SCAN": {"on_each_member's_sign": {"agree": 2, "disagree": 0}, "on_each_pair's_order": {"agree": 1, "disagree": 0}, "mean_difference": 0.015, "mean_absolute_difference_as_percent_of_the_mean_size": 1.5, "mean_absolute_difference_in_changes_between_members_as_percent_of_their_mean_size": 3.6}}}]}